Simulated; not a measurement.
{"formula": "Mn5Cr4O12", "space_group": "P-1", "property": "orbital make-up of the electronic states", "method": {"name": "r²SCAN+U (U = 1.7 eV on Mn and 1 eV on Cr), with Löwdin's projections of the states", "program": "our DFT code", "known_error": "In our tests on eleven compounds of Cr to Ni, VASP's U, which acts on other orbitals than our DFT code's, gave the d states 1 to 9 points more of the valence edge, in one made the lowest empty state another band's, and moved the d states' centre up by up to 0.4 eV and the anion's p down by up to 0.6 in the five where those were compared, while another choice of orbitals often changes a share by 10 to 60% of itself."}, "notes": ["Our DFT code projects the states on free atoms' orbitals, made orthogonal by Löwdin's method, and our own script averages over energy, so counts and shares are approximate.", "A shell's centre is the mean energy of the middle 80% of its filled states, over all its element's atoms, and its marks are the means around their 10% and 90% points. Its count includes its share of the bonds, so a formally empty shell has one too.", "What a shell has below the lowest energy that is counted, as in the 2s bands of N, O and F, is left out, so its count can be short.", "Energies are from the valence-band top, and states are counted down to −12 eV. A shell may have gaps between its marks, so its centre is a mean and needn't be a level. Weight in a distant band can pull a mark far out, and the centre too.", "The U lowers the filled states of the shell that it acts on and raises the empty ones, so these figures depend on its size.", "The shares of the highest filled and the lowest empty state are means over any states that are degenerate with them. Those within 0.3 eV can differ, since a flatter band nearby can outweigh that state.", "The rest of the states lies in shells that aren't named, such as most elements' outer s, or in no orbital, as between the atoms. Most metals' empty p shells aren't projected on, so their neighbours' counts and shares take in part of that weight.", "The remaining notes are on the crystal's structure and ground state.", "In our tests on oxides, the gap in r²SCAN with a U missed measured ones by 0.5 eV on average, and was about as often too wide as too narrow.", "r²SCAN+U can choose the wrong magnetic order, or give one to a crystal that really has none."], "caution": "The crystal's structure or ground state is in some doubt; see the notes after the results.", "structure": {"cell": {"a": 6.07, "b": 8.381, "c": 10.346, "alpha": 112.94, "beta": 107.53, "gamma": 90.38}, "sites": [["Mn", "1a", 0, 0, 0], ["Mn", "1g", 0, 0.5, 0.5], ["Mn", "2i", 0.0862, 0.9564, 0.6618], ["Mn", "2i", 0.2523, 0.3742, 0.0059], ["Mn", "2i", 0.343, 0.3354, 0.6707], ["Mn", "2i", 0.4076, 0.2921, 0.329], ["Cr", "1d", 0.5, 0, 0], ["Cr", "1f", 0.5, 0, 0.5], ["Cr", "2i", 0.161, 0.6687, 0.3331], ["Cr", "2i", 0.1743, 0.6663, 0.8356], ["Cr", "2i", 0.3299, 0.8346, 0.167], ["O", "2i", 0.0214, 0.2776, 0.5247], ["O", "2i", 0.0274, 0.767, 0.9968], ["O", "2i", 0.127, 0.4303, 0.3378], ["O", "2i", 0.1452, 0.4254, 0.8255], ["O", "2i", 0.1936, 0.9049, 0.8417], ["O", "2i", 0.1927, 0.9066, 0.3327], ["O", "2i", 0.332, 0.5691, 0.6845], ["O", "2i", 0.3173, 0.0609, 0.142], ["O", "2i", 0.3379, 0.6084, 0.1892], ["O", "2i", 0.3643, 0.1011, 0.6645], ["O", "2i", 0.4723, 0.7642, 0.0061], ["O", "2i", 0.4698, 0.7598, 0.4911]], "relaxed_in": "r²SCAN+U (U = 1.7 eV on Mn and 1 eV on Cr)", "starting_structure": "a calculated one from the Materials Project"}, "values": {"filled_shells": {"Mn 3d": {"electrons_per_atom": 5.1, "centre_eV": -3.4, "lower_mark_eV": -6.1, "upper_mark_eV": -1.2}, "Cr 3d": {"electrons_per_atom": 4.1, "centre_eV": -2.87, "lower_mark_eV": -6.1, "upper_mark_eV": -1.0}, "O 2p": {"electrons_per_atom": 5.1, "centre_eV": -4.42, "lower_mark_eV": -6.4, "upper_mark_eV": -1.8}}, "shares_within_0.3_eV_of_the_valence_band_top_percent": {"O 2p": 50, "Mn 3d": 31, "Cr 3d": 15, "the rest": 4}, "shares_within_0.3_eV_of_the_conduction_band_bottom_percent": {"Mn 3d": 56, "O 2p": 34, "Cr 3d": 2, "the rest": 8}, "shares_of_the_highest_filled_state_percent": {"O 2p": 53, "Mn 3d": 31, "Cr 3d": 13, "the rest": 4}, "shares_of_the_lowest_empty_state_percent": {"Mn 3d": 56, "O 2p": 32, "Cr 3d": 2, "the rest": 11}, "other_spins_edge_below_the_valence_band_top_eV": 0.59, "other_spins_edge_above_the_conduction_band_bottom_eV": 1.39, "top_and_bottom_have_opposite_spins": false}, "ground_state": {"method": "r²SCAN+U", "program": "our DFT code", "energy_above_hull_meV_per_atom": 13, "magnetic_order": "ferrimagnetic", "kind_of_order_is_decided_in_this_method": false}, "notes_on_the_results": {"notes": ["The remaining notes are on the crystal's structure and ground state.", "The magnetic order is undecided, since the lowest states are too close to rank with confidence.", "The electrons with a U may settle in several states, and this is the lowest that a search found in this cell."]}, "run_times": {"this_property": ["Our DFT code, r²SCAN+U single point with density of states (42 atoms, 80 k-points, 560-point k-mesh for the density of states, spin-polarised): 26 min on 16 vCPUs (AMD EPYC)."]}}